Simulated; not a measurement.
{"formula": "Pd6CuGa", "space_group": "P4/mmm", "property": "electric field gradients and quadrupole couplings", "method": {"name": "r²SCAN", "program": "our DFT code", "known_error": "In our tests on 74 crystals, 83 quadrupole couplings of various elements lay typically 10% from the measured ones, and within 25% four times in five, though small ones can be far off."}, "notes": ["The gradients are for atoms at rest. Vzz is the tensor's principal value of largest size. A coupling is the size of eQVzz/h, for the isotope's tabulated quadrupole moment Q (Stone, IAEA, INDC(NDS)-0833, 2021). A site's number counts its element's sites in the structure's order."], "caution": "Some of these results are doubtful; see the notes after them.", "structure": {"cell": {"a": 5.46, "c": 3.863}, "sites": [["Pd", "2e", 0, 0.5, 0.5], ["Pd", "4j", 0.2505, 0.2505, 0], ["Cu", "1b", 0, 0, 0.5], ["Ga", "1d", 0.5, 0.5, 0.5]], "relaxed_in": "r²SCAN", "starting_structure": "a calculated one from the Alexandria database"}, "values": {"sites": {"Pd1": {"Vzz_1e21_V_per_m2": 1.45, "asymmetry": 0.57, "isotope": "105Pd", "quadrupole_coupling_size_MHz": 23.1, "highest_NQR_line_MHz": 6.57}, "Pd2": {"Vzz_1e21_V_per_m2": -0.93, "asymmetry": 0.1, "isotope": "105Pd", "quadrupole_coupling_size_MHz": 14.8, "highest_NQR_line_MHz": 4.42}, "Cu": {"Vzz_1e21_V_per_m2": 0.38, "asymmetry": 0.0, "Vzz_axis": "along c", "isotope": "63Cu", "quadrupole_coupling_size_MHz": 2.02, "highest_NQR_line_MHz": 1.01}, "Ga": {"Vzz_1e21_V_per_m2": 0.14, "asymmetry": 0.0, "isotope": "69Ga", "quadrupole_coupling_size_MHz": 0.596, "highest_NQR_line_MHz": 0.298}}}, "ground_state": {"method": "r²SCAN", "program": "our DFT code", "energy_above_hull_meV_per_atom": 49, "magnetic_order": "none"}, "notes_on_the_results": {"notes": ["By Löwdin's projections, Cu's d orbitals hold 9.75 electrons, and dxy + dx²−y² − (dxz + dyz)/2 − dz² is +0.01, with z along the axis of Vzz. These counts move charge from anions to cations, so they compare only between sites with like neighbours, and to about 0.03 electron. A positive imbalance makes Vzz more positive, but uneven p orbitals, which aren't counted, often outweigh it.", "The gradient at Pd1 and Pd2 is what is left of large parts that cancel. In our repeats of gradients over 0.3 × 10²¹ V/m² that passed our other checks, our DFT code's and VASP's sizes differed by over a quarter at 3 of 36 sites of Pd and 12 of 55 of Pt.", "At Pd1, Pd2 and Ga, a coarser mesh of k-points may change the gradient by up to a quarter, or by 0.04 × 10²¹ V/m² where it is small."]}, "run_times": {"this_property": ["Our DFT code, r²SCAN single point with electric field gradients (8 atoms, 3,388 k-points): 22 s on 16 vCPUs (AMD EPYC).", "Our DFT code, r²SCAN single point with electric field gradients (8 atoms, 1,620 k-points): 38 s on 4 vCPUs (Intel Xeon).", "Our DFT code, r²SCAN single point (8 atoms, 784 k-points): 31 s on 4 vCPUs (Intel Xeon).", "Together these used 10 vCPU-minutes."]}}